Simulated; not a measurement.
{"series": "Binding of C₆H₄O₂²⁻, to give La(III) with n × catecholate, at a net charge of +3 − 2n", "what_changes": "the number of ligands, n", "about": "These values are gathered from the members' own records, and the series may have further members that aren't given here. A pair of members is compared in the methods that have both. The methods disagree on it if two put it in opposite orders, each by more than any stated margin, and it's otherwise too close to tell if one is within that margin. Signs are counted likewise. A percentage is null where the mean size is within the margin. Agreement between methods doesn't show that they're right.", "quantities": [{"quantity": "log₁₀ K of binding, with 12 outer waters", "methods_and_checks": ["Single points in def2-TZVPD and SMD water, with any CCSD(T) in a local approximation (DLPNO) and near its basis limit, on B3LYP-D4's structures and vibrations of the lowest forms that a learned potential proposed, at 25 °C. Any CCSD(T) has ωB97M-V's outer waters. All methods share their arrangements, which scatter by about 6 kJ/mol a solute, so small differences between members may be chance. Against 553 binding constants that were measured, or follow from measured constants, ωB97M-V's values with 12 outer waters were 2.5 powers of ten off on average (50% of their mean size), with a mean error of +1.8. The other methods' average misses were: PBE0-D3(BJ) 3.3, r²SCAN-D4 2.9, CCSD(T) 2.5 (on 131). Between like-charged cases that differ only in the ion or the ligand, the 2741 changes were off by 67% of their measured mean size, and 92% of the 1754 of a power of ten or more had the right sign. Within one oxidation state, the 2708 changes were off by 67% of their measured mean size, and 92% of the 1736 of a power of ten or more had the right sign. The check of ωB97M-V, whose marks were 2 powers of ten, 50% and 85%, was missed."], "members": [{"member": "n = 1", "note": "[La(H₂O)₉]³⁺ + C₆H₄O₂²⁻ ⇌ [La(C₆H₄O₂)(H₂O)₆]⁺ + 3 H₂O.", "ωB97M-V": 11.8, "PBE0-D3(BJ)": 14.4, "r²SCAN-D4": 11.5}, {"member": "n = 2", "note": "[La(C₆H₄O₂)(H₂O)₆]⁺ + C₆H₄O₂²⁻ ⇌ [La(C₆H₄O₂)₂(H₂O)₅]⁻ + H₂O.", "ωB97M-V": 7.4, "PBE0-D3(BJ)": 6.5, "r²SCAN-D4": 6.4}], "agreement": {"margin": 0.5, "all methods": {"on_each_member's_sign": {"agree": 2, "disagree": 0}, "on_each_pair's_order": {"agree": 1, "disagree": 0}}, "PBE0-D3(BJ) against ωB97M-V": {"on_each_member's_sign": {"agree": 2, "disagree": 0}, "on_each_pair's_order": {"agree": 1, "disagree": 0}, "mean_difference": 0.85, "mean_absolute_difference_as_percent_of_the_mean_size": 18.2, "mean_absolute_difference_in_changes_between_members_as_percent_of_their_mean_size": 79.5}, "r²SCAN-D4 against ωB97M-V": {"on_each_member's_sign": {"agree": 2, "disagree": 0}, "on_each_pair's_order": {"agree": 1, "disagree": 0}, "mean_difference": -0.65, "mean_absolute_difference_as_percent_of_the_mean_size": 6.8, "mean_absolute_difference_in_changes_between_members_as_percent_of_their_mean_size": 15.9}}}, {"quantity": "log₁₀ K of binding, with no outer waters", "methods_and_checks": ["Single points in def2-TZVPD and SMD water, with any CCSD(T) in a local approximation (DLPNO) and near its basis limit, on B3LYP-D4's structures and vibrations of the lowest forms that a learned potential proposed, at 25 °C. Each species' form was chosen by ωB97M-V, allowing for outer waters, and so needn't be its lowest without them, or in another method. Against 553 binding constants that were measured, or follow from measured constants, ωB97M-V's values with no outer waters were 9.3 powers of ten off on average (185% of their mean size), with a mean error of +9.3. The other methods' average misses were: PBE0-D3(BJ) 10.0, r²SCAN-D4 10.1, LC-ωPBE-D3(BJ) 10.4, CCSD(T) 9.1 (on 188). Between like-charged cases that differ only in the ion or the ligand, the 2741 changes were off by 121% of their measured mean size, and 93% of the 1754 of a power of ten or more had the right sign. Within one oxidation state, the 2708 changes were off by 120% of their measured mean size, and 93% of the 1736 of a power of ten or more had the right sign. The check of ωB97M-V, whose marks were 2 powers of ten, 50% and 85%, was missed."], "members": [{"member": "n = 1", "note": "[La(H₂O)₉]³⁺ + C₆H₄O₂²⁻ ⇌ [La(C₆H₄O₂)(H₂O)₇]⁺ + 2 H₂O.", "ωB97M-V": 19.9, "PBE0-D3(BJ)": 20.8, "r²SCAN-D4": 20.3, "LC-ωPBE-D3(BJ)": 20.5}, {"member": "n = 2", "note": "[La(C₆H₄O₂)(H₂O)₇]⁺ + C₆H₄O₂²⁻ ⇌ [La(C₆H₄O₂)₂(H₂O)₅]⁻ + 2 H₂O.", "ωB97M-V": 15.0, "PBE0-D3(BJ)": 15.5, "r²SCAN-D4": 15.4, "LC-ωPBE-D3(BJ)": 15.5}], "agreement": {"margin": 0.5, "all methods": {"on_each_member's_sign": {"agree": 2, "disagree": 0}, "on_each_pair's_order": {"agree": 1, "disagree": 0}}, "PBE0-D3(BJ) against ωB97M-V": {"on_each_member's_sign": {"agree": 2, "disagree": 0}, "on_each_pair's_order": {"agree": 1, "disagree": 0}, "mean_difference": 0.7, "mean_absolute_difference_as_percent_of_the_mean_size": 4.0, "mean_absolute_difference_in_changes_between_members_as_percent_of_their_mean_size": 8.2}, "r²SCAN-D4 against ωB97M-V": {"on_each_member's_sign": {"agree": 2, "disagree": 0}, "on_each_pair's_order": {"agree": 1, "disagree": 0}, "mean_difference": 0.4, "mean_absolute_difference_as_percent_of_the_mean_size": 2.3, "mean_absolute_difference_in_changes_between_members_as_percent_of_their_mean_size": 0.0}, "LC-ωPBE-D3(BJ) against ωB97M-V": {"on_each_member's_sign": {"agree": 2, "disagree": 0}, "on_each_pair's_order": {"agree": 1, "disagree": 0}, "mean_difference": 0.55, "mean_absolute_difference_as_percent_of_the_mean_size": 3.2, "mean_absolute_difference_in_changes_between_members_as_percent_of_their_mean_size": 2.0}}}, {"quantity": "the product's shortest bond from the centre to that ligand, in Å", "methods_and_checks": ["B3LYP-D4 in C-PCM water, with no outer waters. Each species' form was chosen by ωB97M-V, allowing for outer waters, and so needn't be its lowest without them, or in another method."], "members": [{"member": "n = 1", "note": "In [La(C₆H₄O₂)(H₂O)₇]⁺.", "B3LYP-D4": 2.473}, {"member": "n = 2", "note": "In [La(C₆H₄O₂)₂(H₂O)₅]⁻.", "B3LYP-D4": 2.497}]}]}